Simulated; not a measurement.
{"formula": "Ta12Sn3Sb", "space_group": "Pmmm", "property": "relaxed structure and formation energy", "method": {"name": "r²SCAN", "program": "dft", "known_error": "On alloys and other crystals with few anions or none in our tests, it missed measured formation enthalpies by 0.05 eV per atom and volumes by 1.5% on average. Its competing phases and elements may have used any of our builds. Put on one zero, their energies agreed within 0.13 meV per atom in nine of ten, but about one magnetic run in fifty ended in another state."}, "notes": ["A learned potential took the relaxation's first steps, and DFT finished it. No distortion of lower symmetry was looked for, except any that an order of spins or orbitals brings, so the crystal may be unstable against one.", "The values with spin–orbit coupling rest on a further run, with no atom moved. All the others leave it out.", "The hull is built from a list of measured and predicted phases of these elements, in the same method. Most of those were relaxed by a learned potential and then loosely by DFT, which in a few left the potential's cell as it was.", "In our tests the cohesive energies of 22 transition metals missed by 0.4 eV per atom on average, and a compound carries its elements' errors in proportion.", "The states at the Fermi level are averaged over about 0.1 eV.", "A label such as Ta1 counts that element's sites, in the structure's order.", "The formation energy is relative to bcc Ta, grey Sn and rhombohedral Sb.", "Our list of phases has no other structure of this formula, so none was compared.", "r²SCAN puts grey tin, the reference for Sn, about 0.1 eV per atom too far below white tin, the metal (against the real difference in Mehl et al., arXiv:2010.07168). So a metal's formation energy can be about 0.1 eV too high for each Sn atom, as our fit to measured intermetallics also finds, with a wide scatter. That changes its energy above the hull only where elemental Sn is a competing phase."], "values": {"formation_energy_eV_per_atom": -0.107, "energy_above_hull_meV_per_atom": 0, "cohesive_energy_eV_per_atom": 6.84, "band_gap_eV": 0.0, "states_at_fermi_level_per_eV_per_atom": 1.0, "unenhanced_sommerfeld_coefficient_mJ_per_K2_per_mol_of_atoms": 2.37, "density_g_per_cm3": 14.88, "volume_Å3_per_atom": 18.48, "magnetic_order": "none", "formation_energy_with_spin_orbit_eV_per_atom": -0.115, "band_gap_with_spin_orbit_eV": 0.0, "states_at_fermi_level_with_spin_orbit_per_eV_per_atom": 1.05, "dimensions_of_bonding": 3, "is_polar": false, "nearest_neighbours_Å": {"Ta–Ta": 2.64, "Ta–Sb": 2.94, "Ta–Sn": 2.95}, "neighbours": {"Ta1 and Ta3": "10 Ta (2 at 2.64 to 2.65 and 8 at 3.24 to 3.25 Å) and 4 Sn at 2.95 to 2.96 Å", "Ta2 and Ta4": "10 Ta (2 at 2.64 to 2.65 and 8 at 3.23 to 3.24 Å), 2 Sb at 2.95 to 2.96 Å and 2 Sn at 2.96 Å", "Ta5": "10 Ta (2 at 2.64 to 2.65 and 8 at 3.23 to 3.25 Å), 1 Sb at 2.94 Å and 3 Sn (2 at 2.96 and 1 at 2.97 Å)", "Sn1 and Sn2": "12 Ta at 2.95 to 2.97 Å [icosahedron]", "Sb": "12 Ta (4 at 2.94, 4 at 2.95 and 4 at 2.96 Å) [icosahedron]"}, "lowest_mixture_of_other_formulas": [{"formula": "Ta6SnSb", "space_group": "Pm-3", "share_of_atoms": 0.5, "formation_energy_eV_per_atom": -0.13, "structure_is_from": "OQMD"}, {"formula": "Ta13Sn3", "space_group": "Pmmm", "share_of_atoms": 0.462, "formation_energy_eV_per_atom": -0.091, "structure_is_from": "our own calculations"}, {"formula": "Sn", "share_of_atoms": 0.038}], "energy_above_that_mixture_meV_per_atom": 0}, "structure": {"cell": {"a": 5.287, "b": 5.288, "c": 10.577}, "sites": [["Ta", "2m", 0, 0.25, 0], ["Ta", "2n", 0, 0.2508, 0.5], ["Ta", "2s", 0.5, 0, 0.1247], ["Ta", "2s", 0.5, 0, 0.3752], ["Ta", "4x", 0.2505, 0.5, 0.2511], ["Sn", "1f", 0.5, 0.5, 0], ["Sn", "2q", 0, 0, 0.2499], ["Sb", "1h", 0.5, 0.5, 0.5]], "relaxed_in": "r²SCAN", "before_relaxation": {"source": "a guess, made by putting other elements into another crystal's structure, and relaxing or resizing it with learned potentials", "space_group": "Pmmm", "cell": {"a": 5.279, "b": 5.28, "c": 10.56}, "sites": [["Ta", "2m", 0, 0.2499, 0], ["Ta", "2n", 0, 0.251, 0.5], ["Ta", "2s", 0.5, 0, 0.1249], ["Ta", "2s", 0.5, 0, 0.3754], ["Ta", "4x", 0.2505, 0.5, 0.2513], ["Sn", "1f", 0.5, 0.5, 0], ["Sn", "2q", 0, 0, 0.2496], ["Sb", "1h", 0.5, 0.5, 0.5]]}}, "notes_on_the_results": {"notes": ["The relaxed crystal is itself among the listed phases, one built by analogy with a form of Nb₁₂Sn₃Sb.", "No lower state came from starting with parallel or opposed spins."]}, "run_times": {"relaxation_and_ground_state": ["The learned potential PET-MAD, first guess at the structure, which DFT may not use (16 atoms): 12 s on 4 vCPUs (AMD EPYC).", "r²SCAN single point, 2 runs (16 atoms): 28 s (144 k-points, light settings) and 44 s (36 k-points, spin-polarised) on 4 vCPUs (Intel Xeon).", "r²SCAN single point, 12 runs (16 atoms): from 13 s to 43 s (both of those: 144 k-points, spin-polarised, light settings) on 16 vCPUs (Intel Xeon), summing to 4.5 min.", "r²SCAN relaxation (16 atoms, 144 k-points, 5 steps): 26 s on 16 vCPUs (Intel Xeon).", "r²SCAN single point with band energies (16 atoms, 144 k-points, bands at 162 k-points): 12 s on 16 vCPUs (AMD EPYC).", "r²SCAN single point with density of states (16 atoms, 64 k-points, 512-point k-mesh for the density of states): 19 s on 16 vCPUs (Intel Xeon).", "r²SCAN+SOC single point with density of states (16 atoms, 64 k-points, 512-point k-mesh for the density of states): 92 s on 16 vCPUs (Intel Xeon).", "Together these used 2.0 vCPU-hours."]}}